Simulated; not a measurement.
{"formula": "BaAg2SnS4", "space_group": "I222", "property": "a U for most anions' p and metals' d shells, and the gap", "method": {"name": "ACBN0, starting from the crystal as relaxed in r²SCAN", "program": "Octopus 16.4; Quantum ESPRESSO 7.5", "run_in": "PBEsol+U by ACBN0", "as_run": ["Octopus calculated a U, less its J, for each shell below, from its own orbitals and occupations by ACBN0, self-consistently in PBEsol, without spin or spin–orbit coupling and with no atom moved."], "by_quantity": ["band gap: PBEsol with ACBN0's U's"], "in_general": "ACBN0 gives most anions' p shells and most metals' filled or filling d shells a U, from their Hartree–Fock energy, self-consistently in PBEsol without spin–orbit coupling. Its orbitals aren't orthogonalised, which can change gaps by 1 eV. A magnet starts from its ground state's order, and its orbitals' states aren't searched. On 67 crystals, four magnetic, our tests missed measured gaps by 0.5 eV on average, and by up to 2.4. Octopus calculates the U's and the bands, and Quantum ESPRESSO checks the gap with the same U's. Our own scripts read the gaps from them."}, "notes": ["Octopus calculated a U, less its J, for each shell below, from its own orbitals and occupations by ACBN0, self-consistently in PBEsol, without spin or spin–orbit coupling and with no atom moved.", "Hubbard U: Ag 4d 7.75, Sn 4d 17.13 and S 3p 2.92 eV. No other shell gets one. A state counts towards a U by its share on that shell, so the U is smaller, often by half, where the shell's band mixes with another.", "The band edges were sought on the k-mesh, and at the ground state's own edges and nearest valleys."], "structure": {"cell": {"a": 6.862, "b": 7.232, "c": 8.188}, "sites": [["Ag", "4i", 0, 0, 0.3134], ["Ba", "2b", 0.5, 0, 0], ["Sn", "2d", 0, 0.5, 0], ["S", "8k", 0.2031, 0.3088, 0.1701]], "relaxed_in": "r²SCAN", "starting_structure": "a measured one from the Crystallography Open Database"}, "values": {"band_gap_by_ACBN0_in_eV": 1.16, "mean_U_of_the_most_electronegative_anion's_p_shell_by_ACBN0_in_eV": 2.9}, "notes_on_the_results": {"notes": ["Band gap: those U's give 1.16 eV (Quantum ESPRESSO, which checks it, gives 1.17 eV). It is indirect, and the least direct one is 1.61 eV. In plain PBEsol, on the same structure, the gap is 0.36 eV."]}, "run_times": {"this_calculation": ["Octopus, PBEsol ACBN0 self-consistent DFT+U ground state with a second run without U (8 atoms, 4×4×4 k-mesh, 38×38×38 real-space grid): 16 min on 16 vCPUs (Intel Xeon)."]}}